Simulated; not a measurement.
{"material": "amorphous Hf₇₆Ti₁₃Al₁₁ oxide", "family": "optical oxide films and glasses", "design": {"base": "Hf", "second": "Al", "second_percent": 11, "third": "Ti", "third_percent": 13, "fourth": null, "fourth_percent": 0}, "nominal_atomic_percent": {"Al": 3.74, "Hf": 25.81, "O": 66.04, "Ti": 4.41}, "method": "One cell of this glass, which learned potentials quenched from the melt and DFT then relaxed. One cell's values scatter about the glass's. Springs kept the hot anions from pairing. So fast a quench leaves more disorder than a real glass has, and the composition may really crystallise or unmix. VASP then calculated the cells in r²SCAN+rVV10 at one k-point, without spin. A cell counts as relaxed if no force is over 0.15 eV/Å. A learned potential proposes how the ions follow a strain or a field, and directions in which it slides are pinned. That can leave one cell's modulus a fifth too high. The moduli are Voigt's averages, an upper bound. Neighbours are counted within 1.32 times the cation's usual distance to its three nearest anions, and their means are over the cations. The mean bond length averages each kind of bond's median. The formation energy is from the elements' crystals and molecules, whose runs had their own cutoff and k-meshes, with no correction. The electrons' responses are plain r²SCAN's. The spectrum is of independent electrons on a finer mesh, with the empty bands raised by HSE06's shift. Tauc's line is fitted where α is 30,000 to 200,000 per cm, and no gap is given where it ends well below the cells' lowest transitions. The index is at 633 nm, from ε∞ in a finite field, with that spectrum's dispersion.", "check_against_measurements": {"summary": "Against measurements on dense films and bulk glasses of oxides and oxynitrides, this method's mean error, and its root-mean-square error in a change, were: density 1% low and 5% (45 cases); Young's modulus 18% low and 21% (29 cases); index 1% high and 3% (34 cases); dielectric constant κ 3% low and 37% (76 cases); Tauc gap 13% low and 23% (31 cases, and 1 with no value). Over amorphous materials of all sorts, they were 1% high and 2% for 50 bond lengths, and 1% high and 13% for 53 coordination numbers. No formation energy or thermal conductivity was compared.", "properties": {"density": {"bar": "met", "least_change_taken_as_resolved": "12%"}, "Young's modulus": {"bar": "missed, with an error in a change of 21% (23% among films), against a bar of 11% and 64% for predicting no change", "least_change_taken_as_resolved": "26%"}, "refractive index": {"bar": "missed, with an error in a change of 4.1% among films, against a bar of 3.5% and 19% for predicting no change", "least_change_taken_as_resolved": "7%"}, "dielectric constant κ": {"bar": "missed, with an error in a change of 37% (45% among films), against a bar of 15% and 90% for predicting no change", "least_change_taken_as_resolved": "57%"}, "Tauc gap": {"bar": "missed, with an error in a change of 23%, against a bar of 9% and 39% for predicting no change", "least_change_taken_as_resolved": "26%"}, "mean bond length": {"bar": "missed, with an error in a change of 2.7% among films, against a bar of 2% and 22% for predicting no change", "least_change_taken_as_resolved": "4%"}, "mean coordination number": {"bar": "missed, with an error in a change of 13% (15% among films), against a bar of 10% and 69% for predicting no change", "least_change_taken_as_resolved": "17%"}}}, "atoms_in_the_cell": {"Al": 4, "Hf": 26, "O": 68, "Ti": 5}, "density_g_per_cm3": 8.292, "youngs_modulus_gpa": 166.116, "mean_coordination": 6.2, "mean_bond_length_angstrom": 2.056, "formation_energy_ev_per_atom": -3.636, "static_dielectric_constant": 24.261, "refractive_index": 2.11, "tauc_gap_ev": 4.313, "bulk_modulus_gpa": 148.114, "shear_modulus_gpa": 63.255, "electronic_dielectric_constant": 4.313, "hse06_gap_between_levels_at_gamma_ev": 4.658, "failures": [], "structure_from_the_learned_potential": {"cubic_cell_side_angstrom": 10.72, "positions_angstrom": {"Al": [[0.655, 1.608, 2.336], [2.059, 8.388, 0.523], [8.126, 8.323, 5.119], [7.958, 6.008, 0.443]], "Hf": [[4.519, 8.253, 9.228], [6.571, 9.028, 2.026], [10.259, 9.193, 2.753], [1.066, 3.451, 5.262], [7.806, 9.991, 7.861], [6.013, 0.308, 10.315], [5.714, 4.743, 8.638], [6.246, 6.041, 3.393], [8.327, 3.377, 9.997], [9.613, 9.177, 10.35], [2.667, 0.946, 9.931], [5.702, 9.971, 5.217], [10.425, 6.329, 8.988], [3.537, 0.503, 2.28], [3.269, 8.222, 3.464], [0.324, 7.949, 5.502], [10.717, 1.336, 7.808], [6.434, 2.369, 2.082], [1.461, 9.048, 8.276], [1.955, 0.291, 5.367], [4.3, 1.645, 7.097], [9.068, 1.061, 4.636], [3.703, 6.675, 6.297], [3.814, 5.646, 1.095], [9.304, 4.064, 2.944], [4.17, 3.638, 4.331]], "O": [[6.928, 8.018, 3.877], [4.942, 4.918, 10.423], [7.44, 5.241, 9.623], [10.577, 7.335, 3.526], [9.992, 4.672, 10.166], [9.497, 9.377, 4.756], [8.599, 9.14, 1.604], [10.158, 0.448, 2.975], [4.534, 1.007, 8.973], [10.696, 2.749, 3.642], [9.596, 5.214, 7.539], [2.126, 7.004, 4.842], [4.757, 1.958, 3.229], [10.504, 2.686, 1.132], [3.945, 0.107, 5.735], [5.334, 4.33, 2.578], [0.021, 5.149, 1.982], [7.95, 5.179, 3.997], [9.08, 7.035, 5.771], [4.87, 5.516, 4.953], [6.879, 2.96, 8.426], [8.026, 10.495, 9.875], [8.984, 0.576, 6.845], [1.843, 1.001, 1.085], [0.819, 7.909, 9.844], [9.477, 2.225, 8.976], [0.785, 9.711, 6.499], [6.925, 6.867, 1.56], [4.032, 3.535, 8.131], [2.976, 9.33, 1.778], [0.76, 3.254, 7.284], [0.316, 1.44, 5.663], [6.534, 0.332, 1.662], [1.506, 5.301, 9.294], [2.322, 4.431, 3.855], [9.223, 8.674, 8.391], [0.342, 10.575, 9.254], [8.088, 4.366, 1.277], [3.246, 8.301, 7.621], [2.252, 0.806, 7.695], [2.91, 2.484, 5.613], [4.981, 6.541, 8.018], [5.441, 2.936, 5.797], [2.478, 5.062, 6.602], [6.847, 2.253, 0.128], [7.088, 4.744, 6.694], [2.066, 1.191, 3.512], [4.573, 6.952, 2.568], [0.477, 9.227, 1.048], [8.664, 2.966, 5.659], [1.534, 9.381, 4.127], [5.532, 9.086, 0.315], [6.268, 0.823, 6.799], [3.406, 7.219, 10.621], [2.849, 9.564, 9.84], [5.919, 9.571, 8.654], [1.662, 2.706, 9.627], [4.871, 9.78, 3.28], [10.514, 4.994, 4.755], [4.29, 1.148, 0.575], [4.44, 8.211, 5.189], [0.717, 7.295, 7.36], [7.025, 8.869, 6.352], [2.082, 6.961, 2.078], [8.076, 2.366, 3.15], [9.148, 7.156, 10.512], [2.374, 4.309, 1.086], [7.326, 0.099, 4.386]], "Ti": [[2.187, 4.085, 8.154], [1.075, 5.901, 3.22], [8.769, 5.166, 5.994], [0.821, 3.883, 0.213], [7.103, 2.753, 6.613]]}}, "structure_relaxed_by_dft": {"cubic_cell_side_angstrom": 10.676, "positions_angstrom": {"Al": [[0.655, 1.61, 2.316], [2.066, 8.336, 0.53], [8.097, 8.3, 5.091], [7.916, 5.979, 0.452]], "Hf": [[4.505, 8.214, 9.19], [6.536, 9.017, 2.034], [10.235, 9.154, 2.751], [1.066, 3.458, 5.256], [7.79, 9.928, 7.833], [5.987, 0.315, 10.265], [5.695, 4.714, 8.585], [6.215, 6.032, 3.404], [8.301, 3.358, 9.95], [9.581, 9.159, 10.34], [2.643, 0.943, 9.884], [5.673, 9.907, 5.215], [10.346, 6.339, 8.952], [3.549, 0.52, 2.261], [3.253, 8.205, 3.444], [0.324, 7.913, 5.486], [0.009, 1.318, 7.761], [6.408, 2.402, 2.055], [1.451, 8.999, 8.25], [1.946, 0.298, 5.338], [4.286, 1.632, 7.064], [9.027, 1.03, 4.605], [3.667, 6.645, 6.277], [3.819, 5.607, 1.107], [9.259, 4.032, 2.938], [4.149, 3.621, 4.317]], "O": [[6.879, 7.989, 3.877], [4.926, 4.878, 10.377], [7.408, 5.228, 9.578], [10.527, 7.297, 3.514], [9.932, 4.68, 10.136], [9.47, 9.352, 4.743], [8.564, 9.126, 1.607], [10.12, 0.455, 2.956], [4.512, 0.975, 8.922], [0.008, 2.758, 3.61], [9.567, 5.175, 7.507], [2.113, 6.976, 4.821], [4.749, 1.959, 3.219], [10.419, 2.675, 1.118], [3.921, 0.092, 5.721], [5.297, 4.327, 2.556], [10.675, 5.133, 1.961], [7.912, 5.156, 3.988], [9.049, 7.014, 5.748], [4.842, 5.486, 4.944], [6.853, 2.928, 8.391], [8.005, 10.459, 9.831], [8.945, 0.567, 6.808], [1.836, 1.023, 1.074], [0.822, 7.864, 9.827], [9.456, 2.214, 8.934], [0.784, 9.675, 6.476], [6.887, 6.834, 1.568], [4.012, 3.516, 8.087], [2.989, 9.304, 1.752], [0.754, 3.227, 7.262], [0.308, 1.441, 5.624], [6.465, 0.349, 1.663], [1.487, 5.292, 9.258], [2.312, 4.427, 3.826], [9.23, 8.614, 8.364], [0.361, 10.537, 9.232], [8.023, 4.326, 1.281], [3.227, 8.268, 7.579], [2.233, 0.818, 7.66], [2.893, 2.461, 5.582], [4.953, 6.507, 7.981], [5.426, 2.916, 5.767], [2.445, 5.01, 6.543], [6.835, 2.225, 0.114], [7.056, 4.72, 6.674], [2.069, 1.185, 3.489], [4.547, 6.931, 2.566], [0.495, 9.209, 1.047], [8.642, 2.954, 5.623], [1.506, 9.34, 4.092], [5.518, 9.044, 0.311], [6.252, 0.799, 6.757], [3.411, 7.173, 10.577], [2.846, 9.517, 9.795], [5.908, 9.523, 8.614], [1.65, 2.705, 9.589], [4.832, 9.746, 3.282], [10.459, 4.98, 4.729], [4.268, 1.194, 0.553], [4.429, 8.16, 5.172], [0.724, 7.245, 7.334], [7.007, 8.805, 6.343], [2.06, 6.955, 2.048], [8.036, 2.336, 3.148], [9.092, 7.143, 10.49], [2.356, 4.292, 1.09], [7.3, 0.029, 4.334]], "Ti": [[2.167, 4.073, 8.136], [1.071, 5.871, 3.192], [8.741, 5.147, 5.964], [0.799, 3.879, 0.217], [7.088, 2.731, 6.582]]}}, "run_times": ["melt and quench on the learned potential PET-MAD-S 1.6 (with VASP's single points, to correct its pressure), 6 runs (98 to 103 atoms): 4,903 to 10,305 s each on 4 vCPUs (AMD EPYC).", "r²SCAN+rVV10 relaxation in VASP, 6 runs (98 to 103 atoms): 448 to 1,556 s each on 16 vCPUs (AMD EPYC, Intel Xeon).", "r²SCAN response to a field in VASP, 4 runs (100 to 103 atoms): 816 to 2,543 s each on 16 vCPUs (AMD EPYC, Intel Xeon).", "r²SCAN+rVV10 force constants in VASP, 4 runs (100 to 103 atoms): 657 to 1,148 s each on 16 vCPUs (AMD EPYC, Intel Xeon).", "r²SCAN+rVV10 elastic constants in VASP, 6 runs (98 to 103 atoms): 1,079 to 3,496 s each on 16 vCPUs (AMD EPYC, Intel Xeon).", "HSE06 levels in VASP, 4 runs (100 to 103 atoms): 155 to 318 s each on 16 vCPUs (AMD EPYC, Intel Xeon).", "r²SCAN optical spectrum in VASP, 4 runs (100 to 103 atoms): 604 to 1,059 s each on 16 vCPUs (AMD EPYC)."]}